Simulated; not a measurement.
{"formula": "ScCr2S4", "space_group": "Imma", "property": "relaxed structure and formation energy", "method": {"name": "r²SCAN", "program": "dft", "known_error": "On magnetic metals in our tests, it missed measured formation enthalpies by 0.08 eV per atom and volumes by 2% on average. Its competing phases and elements may have used any of our builds. Put on one zero, their energies agreed within 0.13 meV per atom in nine of ten, but about one magnetic run in fifty ended in another state."}, "notes": ["A learned potential took the relaxation's first steps, and DFT finished it. No distortion of lower symmetry was looked for, except any that an order of spins or orbitals brings, so the crystal may be unstable against one.", "The hull is built from a list of measured and predicted phases of these elements, in the same method. Most of those were relaxed by a learned potential and then loosely by DFT, which in a few left the potential's cell as it was.", "In our tests the cohesive energies of 22 transition metals missed by 0.4 eV per atom on average, and a compound carries its elements' errors in proportion.", "The states at the Fermi level are averaged over about 0.1 eV.", "A label such as Cr1 counts that element's sites, in the structure's order.", "Our list of phases has no other structure of this formula, so none was compared.", "Without a U, r²SCAN can turn an insulating sulfide or selenide with moments into a metal, as r²SCAN did GaV₄S₈ in our tests, though most such metals had no gap in HSE06 either.", "r²SCAN can give a metal moments that are too large, or that the real one lacks, and can choose the wrong order."], "caution": "Some of these results are doubtful; see the notes after them.", "values": {"formation_energy_eV_per_atom": -1.356, "energy_above_hull_meV_per_atom": 67, "cohesive_energy_eV_per_atom": 4.62, "band_gap_eV": 0.0, "states_at_fermi_level_per_eV_per_atom": 0.36, "unenhanced_sommerfeld_coefficient_mJ_per_K2_per_mol_of_atoms": 0.84, "density_g_per_cm3": 3.55, "volume_Å3_per_atom": 18.54, "magnetic_order": "ferromagnetic", "kind_of_order_is_decided_in_this_method": false, "net_moment_μB_per_formula_unit": 7.0, "dimensions_of_bonding": 3, "is_polar": false, "nearest_neighbours_Å": {"Cr–S": 2.37, "Sc–S": 2.54}, "neighbours": {"Sc": "6 S (2 at 2.54, 2 at 2.56 and 2 at 2.63 Å) and 2 Cr at 3.18 Å [ScS₆ octahedron, angles 75 to 106°]", "Cr1": "6 S (2 at 2.37 and 4 at 2.63 Å) and 2 Sc at 3.18 Å [CrS₆ octahedron, uneven bonds, angles 75 to 105°]", "Cr2": "6 S (4 at 2.41 and 2 at 2.52 Å) [CrS₆ octahedron, angles 81 to 99°]", "S1": "3 Cr (1 at 2.37 and 2 at 2.41 Å) and 1 Sc at 2.54 Å", "S2": "3 Cr (1 at 2.52 and 2 at 2.63 Å) and 2 Sc at 2.56 and 2.63 Å"}, "shortest_distances_of_other_pairs_Å": {"Cr–Cr": 3.5, "Sc–Sc": 3.69}, "lowest_mixture_of_other_formulas": [{"formula": "Cr5S6", "space_group": "P-31c", "share_of_atoms": 0.393, "formation_energy_eV_per_atom": -0.976, "structure_is_from": "the Materials Project"}, {"formula": "Sc2S3", "space_group": "Fddd", "share_of_atoms": 0.357, "formation_energy_eV_per_atom": -2.197, "structure_is_from": "the Materials Project"}, {"formula": "Cr3S4", "space_group": "C2/m", "share_of_atoms": 0.25, "formation_energy_eV_per_atom": -1.019, "structure_is_from": "the Materials Project"}], "energy_above_that_mixture_meV_per_atom": 67}, "structure": {"cell": {"a": 7.295, "b": 8.216, "c": 8.662}, "sites": [["Sc", "4e", 0, 0.25, 0.7191], ["Cr", "4a", 0, 0, 0], ["Cr", "4c", 0.25, 0.25, 0.25], ["S", "8h", 0, 0.0589, 0.2673], ["S", "8i", 0.2203, 0.25, 0.9596]], "relaxed_in": "r²SCAN", "before_relaxation": {"source": "a calculated one from the Alexandria database", "space_group": "Imma", "cell": {"a": 7.295, "b": 8.182, "c": 8.666}, "sites": [["Sc", "4e", 0, 0.25, 0.7212], ["Cr", "4a", 0, 0, 0], ["Cr", "4c", 0.25, 0.25, 0.25], ["S", "8h", 0, 0.0595, 0.2668], ["S", "8i", 0.2192, 0.25, 0.9611]]}}, "notes_on_the_results": {"notes": ["Through its 6 S, Sc shares faces with 2 Cr, edges with 2 Sc, and corners with 12 Cr. Through its 6 S, Cr1 shares faces with 2 Sc, edges with 6 Cr, and corners with 4 Sc. Through its 6 S, Cr2 shares edges with 6 Cr, and corners with 8 Sc.", "The formation energy is relative to hcp Sc (ferromagnetic in r²SCAN, unlike the real metal; the moments lower that metal by about 40 meV per Sc atom), antiferromagnetic bcc Cr and orthorhombic S₈.", "The magnetic order is undecided, since the lowest states are too close to rank with confidence."]}, "run_times": {"relaxation_and_ground_state": ["The learned potential PET-OMat, first guess at the structure, which DFT may not use (14 atoms): 11 s on 4 vCPUs (AMD EPYC).", "r²SCAN single point (14 atoms, 45 k-points, spin-polarised): 17 s on 4 vCPUs (Intel Xeon).", "r²SCAN single point, 17 runs (spin-polarised): from 6 s (14 atoms, 192 k-points, light settings) to 32 s (28 atoms, 180 k-points) on 16 vCPUs, summing to 5.2 min.", "r²SCAN relaxation, 3 runs (spin-polarised): from 18 s (14 atoms, 192 k-points, 6 steps) to 32 s (28 atoms, 96 k-points, 6 steps) on 16 vCPUs (AMD EPYC), summing to 75 s.", "r²SCAN single point with band energies, 3 runs (14 atoms, 360 k-points, spin-polarised): from 15 s (bands at 16 k-points) to 25 s (bands at 136 k-points) on 16 vCPUs (AMD EPYC), summing to 55 s.", "Together these used 2.0 vCPU-hours."]}}